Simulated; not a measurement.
{"formula": "CdH2Cl2", "space_group": "C2/m", "property": "relaxed structure and formation energy", "method": {"name": "r²SCAN+rVV10", "program": "dft", "known_error": "On layered crystals in our tests, it missed measured formation enthalpies by 0.08 eV per atom and volumes by 1.9% on average. Its competing phases and elements may have used any of our builds. Put on one zero, their energies agreed within 0.13 meV per atom in nine of ten, but about one magnetic run in fifty ended in another state."}, "notes": ["A learned potential took the relaxation's first steps, and DFT finished it. No distortion of lower symmetry was looked for, except any that an order of spins or orbitals brings, so the crystal may be unstable against one.", "The hull is built from a list of measured and predicted phases of these elements, in the same method. Most of those were relaxed by a learned potential and then loosely by DFT, which in a few left the potential's cell as it was.", "The formation energy leaves out zero-point energy, which matters with so much hydrogen.", "The formation energy is relative to hcp Cd, H₂ molecules and Cl₂ molecules.", "Our list of phases has no other structure of this formula, so none was compared.", "The gap in r²SCAN+rVV10 is typically 20 to 30% too narrow, by our tests."], "structure": {"cell": {"a": 6.625, "b": 3.827, "c": 8.081, "beta": 90.6}, "sites": [["Cd", "2a", 0, 0, 0], ["H", "4i", 0.0556, 0, 0.5068], ["Cl", "4i", 0.331, 0, 0.8217]], "relaxed_in": "r²SCAN+rVV10", "before_relaxation": {"source": "a calculated one from the Alexandria database", "space_group": "C2/m", "cell": {"a": 6.706, "b": 3.884, "c": 8.338, "beta": 92.45}, "sites": [["Cd", "2a", 0, 0, 0], ["H", "4i", 0.0516, 0, 0.5193], ["Cl", "4i", 0.3246, 0, 0.8255]]}}, "values": {"formation_energy_eV_per_atom": -0.848, "energy_above_hull_meV_per_atom": 11, "cohesive_energy_eV_per_atom": 2.57, "band_gap_eV": 4.7, "gap_is_direct": true, "least_direct_gap_eV": 4.7, "density_g_per_cm3": 3.0, "volume_Å3_per_atom": 20.48, "magnetic_order": "none", "dimensions_of_bonding": 2, "is_polar": false, "nearest_neighbours_Å": {"H–H": 0.74, "Cd–Cl": 2.64}, "neighbours": {"Cd": "6 Cl at 2.64 Å [CdCl₆ octahedron, angles 87 to 93°]", "H": "1 H at 0.74 Å", "Cl": "3 Cd at 2.64 Å"}, "shortest_distances_of_other_pairs_Å": {"Cd–Cd": 3.83}, "lowest_mixture_of_other_formulas": [{"formula": "CdCl2", "space_group": "R-3m", "share_of_atoms": 0.6, "formation_energy_eV_per_atom": -1.429, "structure_is_from": "the Materials Project"}, {"formula": "H2", "space_group": "I4/mmm", "share_of_atoms": 0.4, "formation_energy_eV_per_atom": -0.004, "structure_is_from": "the Materials Project"}], "energy_above_that_mixture_meV_per_atom": 11}, "notes_on_the_results": {"notes": ["Through its 6 Cl, Cd shares edges with 6 Cd.", "The strongest bonds, judged by their lengths, form layers and separate H₂ groups, and the shortest contact between those is H–Cl at 3.12 Å.", "The relaxed crystal is itself among the listed phases, one from Alexandria.", "No moments survive from a start with parallel spins.", "The band gap is direct, at the zone-boundary point k = (0, 0, 0.5). The valence bands are as high at Γ, to within 0.01 eV. Here k is in the reciprocal axes of the conventional cell."]}, "run_times": {"relaxation_and_ground_state": ["The learned potential PET-MAD, first guess at the structure, which DFT may not use (5 atoms): 8 s on 4 vCPUs (AMD EPYC).", "r²SCAN+rVV10 single point (5 atoms, 96 k-points, spin-polarised): 9 s on 4 vCPUs (AMD EPYC).", "r²SCAN+rVV10 relaxation (5 atoms, 96 k-points, 10 steps): 18 s on 4 vCPUs (AMD EPYC).", "r²SCAN+rVV10 relaxation (5 atoms, 360 k-points, 2 steps): 7 s on 16 vCPUs (AMD EPYC).", "r²SCAN+rVV10 single point with band energies, 2 runs (5 atoms, 108 k-points): 8 s (bands at 147 k-points) and 8 s (bands at 10 k-points) on 4 vCPUs (AMD EPYC).", "Together these used 5.3 vCPU-minutes."]}}